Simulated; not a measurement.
{"formula": "MgRhPd14", "space_group": "Amm2", "property": "orbital make-up of the electronic states", "method": {"name": "r²SCAN, with Löwdin's projections of the states", "program": "our DFT code", "known_error": "In our tests on 61 crystals, our DFT code and VASP agreed within 0.05 eV on a centre and 1 point on a share nine times in ten, but another choice of orbitals often changes a share by 10 to 60% of itself, and typically moves a centre by 0.1 eV, or by 0.3 for an early metal's d and 0.7 for a metal's p."}, "notes": ["Our DFT code projects the states on free atoms' orbitals, made orthogonal by Löwdin's method, and our own script averages over energy, so counts and shares are approximate.", "A shell's centre is the mean energy of the middle 80% of its filled states, over all its element's atoms, and its marks are the means around their 10% and 90% points. Its count includes its share of the bonds, so a formally empty shell has one too.", "Energies are from the Fermi level, and states are counted down to −12 eV. A shell may have gaps between its marks, so its centre is a mean and needn't be a level. Weight in a distant band can pull a mark far out, and the centre too.", "Densities of states are of both spins, and are converged to about 5%, except beside narrow peaks and in dips. Those at the Fermi level are averaged over about 0.1 eV, so beside a steep edge they take in its tail.", "The rest of the states lies in shells that aren't named, such as most elements' outer s, or in no orbital, as between the atoms. Most metals' empty p shells aren't projected on, so their neighbours' counts and shares take in part of that weight.", "The remaining notes are on the crystal's structure and ground state.", "r²SCAN can give a metal moments that are too large, or that the real one lacks, and can choose the wrong order."], "caution": "The crystal's structure or ground state is in some doubt; see the notes after the results.", "values": {"filled_shells": {"Rh 4d": {"electrons_per_atom": 8.3, "centre_eV": -2.37, "lower_mark_eV": -4.7, "upper_mark_eV": -0.4}, "Pd 4d": {"electrons_per_atom": 9.3, "centre_eV": -2.61, "lower_mark_eV": -4.6, "upper_mark_eV": -0.6}}, "states_at_the_fermi_level_per_eV_per_atom": 1.1, "mean_states_per_eV_per_atom_in_ranges_from_the_fermi_level": {"−1.5 to 0 eV": 1.66, "−0.3 to 0 eV": 1.4, "0 to 0.3 eV": 0.91, "0 to 1.5 eV": 0.46}, "shares_at_the_fermi_level_percent": {"Pd 4d": 85, "Rh 4d": 8, "the rest": 8}, "states_at_the_fermi_level_per_eV_per_atom_of_its_element": {"Rh 4d": 1.36, "Pd 4d": 1.07}}, "structure": {"cell": {"a": 9.064, "b": 5.528, "c": 9.555}, "sites": [["Mg", "2a", 0, 0, 0], ["Rh", "2a", 0, 0, 0.4992], ["Pd", "2b", 0.5, 0, 0.1657], ["Pd", "2b", 0.5, 0, 0.665], ["Pd", "4c", 0.2472, 0, 0.3339], ["Pd", "4c", 0.2497, 0, 0.8335], ["Pd", "4d", 0, 0.2501, 0.7513], ["Pd", "4e", 0.5, 0.2499, 0.9154], ["Pd", "8f", 0.2461, 0.2494, 0.5822]], "relaxed_in": "r²SCAN", "starting_structure": "a calculated one from the Alexandria database"}, "ground_state": {"method": "r²SCAN", "program": "our DFT code", "energy_above_hull_meV_per_atom": 37, "magnetic_order": "ferromagnetic"}, "notes_on_the_results": {"notes": ["Within 1.5 eV of the Fermi level the density of states, per eV and atom and averaged over about 0.1 eV, is highest (1.92) at −0.35 eV. Within 1.5 eV of the Fermi level it is lowest (0.24) at +1.05 eV.", "The remaining notes are on the crystal's structure and ground state.", "The ground state leaves out spin–orbit coupling, which is strong on Rh, and can change or remove the moments, and with them the order and any gap."]}, "run_times": {"this_property": ["Our DFT code, r²SCAN single point with density of states (16 atoms, 256 k-points, 1,568-point k-mesh for the density of states, spin-polarised): 4.5 min on 16 vCPUs (AMD EPYC)."]}}